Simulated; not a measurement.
{"formula": "GeTaF7", "space_group": "P2_1", "property": "spin–orbit splittings at the band edges", "method": {"name": "r²SCAN with spin–orbit coupling", "program": "dft", "known_error": "In our tests on 11 semiconductors with no atom heavier than tellurium, r²SCAN's split-off energies were typically 5% under the measured ones (in Carrier and Wei, arXiv:cond-mat/0403409), while its gaps are usually too narrow, and its spin splittings have had only one test against measurement (Sakano et al., arXiv:1205.3005)."}, "notes": ["The bands, and so the gap, were made self-consistent with spin–orbit coupling, with no atom moved.", "Coordinates of k are in the reciprocal axes of the conventional cell.", "The remaining notes are on the crystal's structure and ground state.", "The gap of a halide in r²SCAN+rVV10 is typically 25 to 35% too narrow, by our tests."], "values": {"r²SCAN_gap_without_the_coupling_eV": 4.77, "r²SCAN_gap_with_the_coupling_eV": 4.68, "valence_top_at": "near k = (0.08, 0, −0.38)", "conduction_bottom_at": "near k = (0.46, 0, −0.38)", "valence_spin_splitting_meV": 16, "conduction_spin_splitting_meV": 43, "conduction_spin_splitting_coefficient_α_eV_Å": 0.21}, "structure": {"cell": {"a": 4.871, "b": 7.359, "c": 6.556, "beta": 93.13}, "sites": [["Ge", "2a", 0.0981, 0, 0.1735], ["Ta", "2a", 0.4568, 0.4606, 0.2991], ["F", "2a", 0.1553, 0.4478, 0.4634], ["F", "2a", 0.1969, 0.6088, 0.137], ["F", "2a", 0.2188, 0.2554, 0.1529], ["F", "2a", 0.306, 0.7593, 0.6815], ["F", "2a", 0.3282, 0.1691, 0.6996], ["F", "2a", 0.3783, 0.9759, 0.403], ["F", "2a", 0.3959, 0.9479, -0.0052]], "relaxed_in": "r²SCAN+rVV10", "starting_structure": "a guess, made by putting other elements into another crystal's structure, and relaxing or resizing it with learned potentials"}, "ground_state": {"method": "r²SCAN+rVV10", "program": "dft", "energy_above_hull_meV_per_atom": 0, "magnetic_order": "none"}, "notes_on_the_results": {"notes": ["Without the coupling, neither edge is a threefold level that lies clear of the other bands, so no split-off energy is given.", "Spins at the valence edge: the band's two branches lie 16 meV apart. The edge lies 0.165 Å⁻¹ from the zone-boundary point k = (0, 0, 0.5), where time reversal makes them meet, and 13 meV higher than the band there. The mean of the two branches is higher at the edge too, and without the coupling the edge already lies 0.16 Å⁻¹ from that point. So it has been moved by something besides the splitting, and no linear coefficient describes it. Close to that point the band's branches part by 2αk, with α of 0.06 eV Å along [3 0 2] and next to nothing across it, which doesn't count as the edge's.", "Spins at the conduction edge: the band's two branches lie 43 meV apart. The edge lies 0.129 Å⁻¹ from the zone-boundary point k = (0.5, 0, −0.5), where time reversal makes them meet, and 13 meV lower than the band there. Near that point they part by 2αk, with a linear coefficient α of 0.21 eV Å along [1 0 −3], 0.07 roughly along [3 0 1], and next to nothing at right angles to both. The spins keep mostly to one axis, roughly along [1 0 3]. Their component along it makes up 94% of their squared length, with each direction of k weighted by its splitting squared. But the spin–orbit field that splits the branches keeps less to one axis than the spins do, since they follow it more fully along some axes than along others. The field's share, which is the largest α² over the sum of α² along α's three principal axes, is 91%, and counts as the overall share. Rashba's pattern makes up 14% of the spins' squared length, with the same weights."]}, "run_times": {"this_property": ["r²SCAN single point (18 atoms, 45 k-points): 18 s on 4 vCPUs (AMD EPYC).", "r²SCAN single point (18 atoms, 180 k-points): 14 s on 16 vCPUs (AMD EPYC).", "r²SCAN single point with band energies, 2 runs (18 atoms, 45 k-points): 12 s (bands at 47 k-points) and 26 s (bands at 110 k-points) on 16 vCPUs (AMD EPYC).", "r²SCAN single point with band energies (18 atoms, 45 k-points, bands at 15 k-points): 17 s on 4 vCPUs (AMD EPYC).", "r²SCAN+SOC single point with band energies (18 atoms, 45 k-points, with a search for the band edges over many further k-points): 60 s on 16 vCPUs (AMD EPYC).", "Together these used 32 vCPU-minutes."]}}